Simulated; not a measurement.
{"material": "amorphous Al₅₆Zr₁₇La₁₆Ti₁₁ oxide", "nominal_atomic_percent": {"Al": 21.21, "La": 6.06, "O": 62.12, "Ti": 4.17, "Zr": 6.44}, "how_its_cells_were_made": "The learned potential PET-MAD-S 1.6 cooled 6 melts of about 102 atoms (starting temperature 3000 to 3500 K) at 66 to 78 K/ps, with its pressure corrected to DFT's, to 45% of their starting temperature, and then to 300 K in a few ps. VASP, in r²SCAN+rVV10 without spin, then relaxed each glass's atoms and volume at 0 K. Springs kept the hot anions from pairing. So fast a quench leaves more disorder than a real glass has, and the composition may really crystallise or unmix.", "cell": "Number 5 of 6. One cell's values scatter about the glass's.", "atoms_in_the_cell": {"Al": 22, "La": 6, "O": 64, "Ti": 4, "Zr": 7}, "structure": {"method": "A learned potential's quench, last relaxed in r²SCAN+rVV10 by our DFT code.", "cubic_cell_side_angstrom": 10.807, "positions_angstrom": {"Al": [[3.27, 6.33, 7.2], [10.11, 2.05, 6.1], [5.8, 3.02, 4.19], [8.96, 7.52, 1.76], [8.29, 9.9, 10.76], [7.04, 7.55, 9.18], [10.55, 3.0, 3.03], [0.73, 10.1, 5.25], [9.04, 0.44, 3.56], [0.03, 9.66, 2.08], [10.47, 6.43, 9.96], [4.16, 1.71, 10.18], [8.15, 5.08, 10.59], [6.93, 2.73, 9.25], [8.76, 7.11, 4.59], [2.36, 4.64, 10.16], [0.61, 7.1, 5.86], [2.67, 8.48, 1.24], [7.27, 8.76, 6.61], [3.78, 0.4, 4.86], [2.25, 7.33, 9.4], [2.62, 0.55, 1.91]], "La": [[10.36, 9.8, 8.35], [5.27, 6.15, 1.36], [7.12, 1.96, 1.48], [8.3, 4.83, 7.05], [0.05, 1.92, 0.0], [0.96, 6.01, 2.43]], "O": [[2.16, 4.44, 3.95], [1.46, 3.27, 9.53], [7.47, 3.21, 3.59], [1.11, 0.59, 9.09], [0.43, 3.19, 7.07], [7.21, 7.24, 7.45], [2.89, 3.01, 6.21], [1.19, 5.87, 10.7], [0.43, 0.66, 6.38], [0.06, 2.97, 4.73], [0.52, 7.74, 9.16], [3.14, 1.82, 0.8], [9.87, 7.34, 3.25], [9.72, 4.57, 2.87], [9.46, 6.29, 0.64], [3.72, 2.52, 8.68], [5.33, 1.61, 5.31], [1.08, 3.22, 1.93], [5.66, 8.47, 1.41], [2.95, 1.35, 3.48], [9.19, 9.26, 1.4], [7.47, 7.05, 2.48], [4.1, 7.18, 5.82], [7.51, 5.78, 4.72], [9.27, 0.36, 10.14], [9.82, 6.4, 5.81], [5.84, 9.8, 6.68], [3.0, 5.75, 8.91], [3.39, 4.56, 0.85], [4.8, 9.82, 4.12], [7.25, 4.6, 1.39], [5.61, 8.65, 9.29], [5.34, 7.18, 3.82], [5.73, 2.34, 10.49], [1.56, 7.29, 4.4], [6.26, 3.92, 5.69], [2.38, 9.92, 4.66], [9.25, 5.5, 9.11], [3.34, 8.04, 10.55], [4.46, 5.1, 6.71], [3.55, 9.96, 1.49], [8.64, 2.4, 7.14], [8.28, 3.25, 10.28], [8.31, 10.1, 7.12], [2.98, 8.08, 7.89], [8.4, 8.54, 9.7], [6.79, 6.22, 10.26], [4.81, 4.62, 3.75], [6.39, 4.1, 8.31], [0.33, 8.77, 6.31], [7.46, 10.69, 3.07], [3.2, 7.23, 2.35], [0.96, 8.33, 1.51], [7.73, 8.5, 4.92], [3.38, 0.36, 6.74], [4.16, 10.8, 9.65], [8.84, 1.15, 5.1], [5.15, 2.47, 2.61], [6.66, 10.53, 0.27], [6.28, 1.59, 8.0], [1.65, 5.77, 6.52], [10.46, 10.17, 3.76], [9.52, 1.69, 2.39], [0.96, 0.2, 1.49]], "Ti": [[7.97, 4.86, 3.06], [1.53, 4.03, 5.64], [5.39, 5.74, 5.11], [5.11, 9.55, 0.03]], "Zr": [[3.39, 8.12, 4.2], [4.95, 3.15, 7.11], [7.29, 0.89, 6.44], [3.23, 3.29, 2.48], [6.42, 8.94, 3.28], [4.23, 9.73, 7.87], [1.86, 1.94, 7.86]]}}, "density": {"method": "The volume that VASP's r²SCAN+rVV10 gave after the learned potential's quench.", "known_error": "It was 4% from the measured density (root mean square) in 45 oxide glasses and dense films.", "g_per_cm3": 4.32}, "thermal_conductivity": {"method": "Calculated by the harmonic theory of Allen and Feldman, in r²SCAN+rVV10 without spin, by our plane-wave PAW DFT code. That relaxed the cell's atoms again at its volume, to 0.003 eV/Å, and found its force constants by perturbation theory, at 500 eV and Γ. They were interpolated to 4×4×4 wavevectors, with the long-ranged forces of the Born charges. A mode's diffusivity sums its couplings to the others by the heat flux, and we gave that sum's delta function a Gaussian's standard deviation of 1.3 meV, which is four spacings of the lower half of the modes. The modes have Bose–Einstein statistics, and the structure is frozen at every temperature. Anharmonicity, the long free paths of sound waves, any electrons' heat and a film's interfaces are left out.", "known_error": "It usually reads low, and it failed its check on films. For about 55 bulk oxide glasses at room temperature, it gave a median 0.8 of the measured value, and 0.65 to 1.1 for eight in ten. About a quarter of those were measured as diffusivities, which we multiplied by our own heat capacities. For 19 oxide and nitride films the median was 0.8 too, but that range was 0.5 to 1.6, and it predicted the changes between one laboratory's films no better than assuming none. In–Zn and In–Ga–Zn oxides read 0.45 to 0.75, and no oxide of Hf or Zr could be checked. Other temperatures are nearly unchecked, and the cold values can be much lower still, as Si₃N₄'s was at 100 K.", "at_300_k_w_per_m_k": 0.98, "along_x_y_and_z_at_300_k_w_per_m_k": [1.01, 0.933, 0.992], "by_temperature_w_per_m_k": {"100 K": 0.437, "150 K": 0.639, "200 K": 0.789, "250 K": 0.899, "300 K": 0.98, "400 K": 1.08, "500 K": 1.14, "600 K": 1.18}}, "dielectric_response": {"method": "Perturbation theory in r²SCAN+rVV10 by our DFT code, on a shifted 2×2×2 mesh, with the ions' part from the harmonic modes at Γ. One soft mode can dominate that part in a cell.", "known_error": "These weren't themselves checked against measurements. In 356 oxide cells both constants were a median 2% above those of a method in VASP, whose static constant erred by about 25% against measured oxides. That one was 1.6 to 1.8 times too high for five of nine films with much La or Zr, and only 0.4 to 0.6 of the four highest measured constants, those of Nb₂O₅, SrTa₂O₆, LaLuO₃ and a bismuth borate.", "electronic_dielectric_constant": 3.64, "static_dielectric_constant": 12.8, "mean_born_charges_e": {"Al": 2.83, "La": 4.12, "O": -2.14, "Ti": 4.19, "Zr": 4.75}}, "run_times": ["r²SCAN+rVV10 relaxation, perturbation theory with a field and Allen–Feldman sums in our DFT code (103 atoms): 494 s on 16 vCPUs (AMD EPYC)."]}